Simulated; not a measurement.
{"property": "binding of a point defect to a dislocation", "host": "Si", "host_structure": "diamond-cubic", "dislocation": "90° Shockley partial", "burgers_vector": "1/6⟨112⟩, 2.22 Å long", "line": "⟨110⟩", "glide_plane": "{111}", "form": "glide set, with the double-period reconstruction", "defect": "interstitial Zn", "series": ["Interstitials at the 90° Shockley partial (double period) in Si, by defect", "Interstitial Zn at the dislocations of Si, by dislocation", "Interstitial Zn at the 90° Shockley partial (double period) in diamond-cubic elements, by host"], "definition": "The defect's energy in the perfect crystal less that at its best place found at the core, each over the same cell without it, so that a positive value means attraction. The defect is defined by the atoms added and removed, and may take any shape. The main value has the Fermi level at the middle of each method's own gap, and on each side the charge that HSE06 makes stable there, among those found. The cores' own bands keep their filling.", "cell": "A periodic cell of 576 atoms, 15.4 Å long along the line, has two straight dislocations of opposite sign, joined by a ribbon of intrinsic stacking fault. Each lies 19 Å from the nearest other, and the cell was strained to cancel its mean stress, except along the line. One dislocation takes the defect.", "method": "Plane-wave PAW DFT in our DFT code, at 0 K, with no vibrations or spin–orbit coupling. Every run has a cutoff of 330 eV (the middle of its fade, and below the program's default for many elements) and Gaussian smearing of 0.01 eV. r²SCAN relaxed the structures, at its own lattice. The values in HSE06 and a dielectric-dependent r²SCAN hybrid (8.5% exact exchange, which is 1/ε∞ in r²SCAN) are single points on those. Each supercell's energy follows our DFT code's search for lower electronic states, magnetic ones included. The reference is a perfect supercell of 576 atoms with the same length along the line. Forces are under 0.02 eV/Å, at the k-point (¼, ¼, ¼). Charged cells have Kumagai and Oba's correction, with r²SCAN's static permittivity (a mean of 11.7), and the two cells are aligned by the potential at the atoms farthest from the cores. A charge counts only where our own test finds its carriers bound to the defect, and not spread through the cell or along a core. A carrier that only a hybrid's own relaxation would trap is missed.", "search": "At the core the learned potential PET-MAD made 96 relaxations, from unlike hollows and other places and from random leaps. At each charge of the main search another learned potential relaxed 76 starts. In 152 more in all, the interstitial had changed places with a near atom. DFT relaxed 16 structures: the lowest of those, and at other charges its own lowest. The perfect crystal was searched likewise, with 6 in DFT.", "known_errors": "This kind of calculation missed its small check against measurements. In Si, r²SCAN binds neutral O 44% and neutral B 90% more strongly than measured, and neutral Au 53% more weakly, though measurements average over sites. A weaker check of sites, mostly against images of nitride alloys, passed with 9 of 10: in eight cases in GaN, AlN and diamond (four from one experiment) r²SCAN puts the solute on the observed side of the core, as its size alone would, and in GaN it picks the dislocation that gathers more Al, but not the one that gathers more Mg. Binding energies in other hosts, and the charge levels, are unchecked. In 15 repeats, a cell with 1.8 times the atoms changed r²SCAN's binding by 0.025 eV (3%) on average, and by up to 0.08 eV (20%) for a charged dopant in GaAs. In 5, a longer line changed it by 0.016 eV (1%) on average. In 29 random cases, two searches from different seeds, one twice as wide and neither with exchanges of atoms, gave main values within 0.05 eV in 25. For a vacancy and an interstitial in SiC they differed by 0.6 and 0.7 eV (19 and 66%). In 6 cases the energy at some charge differed by over 0.1 eV, so the other charges and the levels are less sure. On 67 bindings in 14 semiconductors, r²SCAN in VASP differed by 0.024 eV (2%) on average, and at most by 0.18 eV (43%), for Cu in InP. That leaves out five in which VASP ended in another spin state, and those in which it gave no value. In 58 tests of r²SCAN, PBEsol and RPBE on small cells, these settings gave forces within 0.5% of those at 600 eV with the default cores.", "charge": {"at_the_core": 0, "in_the_perfect_crystal": 1}, "binding_energy_eV": {"r²SCAN": 1.07, "HSE06": 1.12, "dielectric-dependent r²SCAN hybrid": 1.06}, "agreement": "All find attraction. They span 0.06 eV, or 6% of their mean size.", "by_charge": {"+2": {"r²SCAN at the core": "9 Si at 2.43–3.00 Å, 0.0 μB, and metastable, as freeing carriers to a band gains 0.07 eV", "r²SCAN in the perfect crystal": "10 Si at 2.46–2.77 Å, 0.0 μB"}, "+1": {"r²SCAN at the core": "9 Si at 2.55–3.09 Å, 1.0 μB", "r²SCAN in the perfect crystal": "10 Si at 2.46–2.76 Å, 1.0 μB", "binding_eV": {"r²SCAN": 0.75, "HSE06": 0.84}}, "0": {"r²SCAN at the core": "10 Si at 2.61–3.04 Å, 0.0 μB", "r²SCAN in the perfect crystal": "10 Si at 2.45–2.76 Å, 0.0 μB", "binding_eV": {"r²SCAN": 1.08, "HSE06": 1.29}}, "−2": {"r²SCAN at the core": "leaves electrons in a band", "r²SCAN in the perfect crystal": "not calculated"}}, "charge_levels": {"about": "Transitions between the charges that count, in eV above the perfect crystal's valence edge, so with no shallow, hydrogen-like ones. HSE06 has only the charges that r²SCAN makes stable in or near its gap, at the core or in the crystal. The core's are given only within the window in which the clean core stays neutral, as judged by the clean array's bands and by opening a bond to trap two carriers.", "r²SCAN": {"crystal's_gap": 0.77, "in_the_perfect_crystal": {"+2/+1": 0.03, "+1/0": 0.4}, "window": [0.07, 0.59], "at_the_core": "none found", "binding_eV_with_the_Fermi_level_at_the_window's_ends": [0.75, 1.08]}, "HSE06": {"crystal's_gap": 1.15, "in_the_perfect_crystal": {"+2/+1": 0.34, "+1/0": 0.74}, "window": [0.09, 0.97], "at_the_core": {"+2/+1": 0.12, "+1/0": 0.3}, "binding_eV_with_the_Fermi_level_at_the_window's_ends": [0.63, 1.29]}}, "by_place": {"about": "r²SCAN's binding at each unlike place that it relaxed, with the charge +2 there and in the perfect crystal. It leaves out 2 where the defect didn't hold that charge or the other dislocation changed, which may be lower.", "columns": ["x from the core's middle (Å)", "y", "the clean site's volume (% over the crystal's)", "nearest atoms", "binding (eV)"], "rows": [[-1.4, -0.6, 1.0, "9 Si at 2.43–3.00 Å", 0.65], [1.4, -0.5, 1.2, "8 Si at 2.42–3.01 Å", 0.63], [-1.4, 0.8, 3.1, "9 Si at 2.52–2.96 Å", 0.59]]}, "structures_in_r²SCAN": {"about": "Of the main states. Atoms are given in Å from the guest, with z along the line, and at the core y normal to {111}. The crystal's nearest neighbours are 2.36 Å apart. An interstitial's clean site is the six nearest atoms of the clean cell. A Löwdin charge depends on its basis, and suits only a comparison of the two places.", "clean_core": {"period_ang": 7.7, "in_7.70_ang_of_line": {"rings_of_3_4_5_or_7_atoms": {"5": 4, "7": 8}, "atoms_without_their_four_usual_neighbours": {}}, "shortest_and_longest_bonds_ang": {"Si–Si": [2.31, 2.46]}, "least_and_greatest_bond_angle_deg": [94, 134]}, "at_the_core": {"ang_from_the_core's_middle": 1.8, "side": "away from the extra half-plane (stretched)", "clean_site's_Voronoi_volume_percent_over_the_crystal's": 3.4, "electron's_potential_energy_at_the_clean_site_over_the_far_atoms'_eV": -0.16, "nearest_atoms": "10 Si at 2.61–3.04 Å", "host_atoms_that_moved_over_0.3_bonds": 0, "Lowdin_charge_e": 0.92, "moment_added_to_the_cell_muB": 0.0, "atoms": ["Zn 0.00 0.00 0.00", "Si 2.50 -0.73 0.10", "Si -2.15 -0.73 -1.31", "Si -1.49 1.59 -1.57", "Si 2.11 1.65 0.22", "Si -0.64 -0.70 2.57", "Si -2.02 -1.68 0.94", "Si 1.45 -1.63 -1.90", "Si 0.87 2.36 -1.69", "Si 1.58 -1.49 2.12", "Si -1.22 1.61 2.27", "Si 1.00 2.46 2.19", "Si -0.77 -1.66 -2.94", "Si -2.55 2.36 0.37", "Si -1.42 -3.92 0.43"]}, "in_the_perfect_crystal": {"nearest_atoms": "10 Si at 2.46–2.76 Å", "host_atoms_that_moved_over_0.3_bonds": 0, "Lowdin_charge_e": 1.24, "moment_added_to_the_cell_muB": 1.0, "guest's_Hirshfeld_moment_muB": 0.15, "charge_correction_eV": 0.07, "atoms": ["Zn 0.00 0.00 0.00", "Si 1.16 -0.82 -2.01", "Si 1.16 -0.82 2.01", "Si -2.32 -0.82 0.00", "Si 0.00 2.46 0.00", "Si -1.13 -1.59 -1.95", "Si 1.13 1.60 -1.95", "Si 2.25 -1.59 0.00", "Si -1.13 -1.59 1.95", "Si 1.13 1.60 1.95", "Si -2.26 1.60 0.00"]}}, "run_times": ["r²SCAN relaxation of the host alone in the dipole's cell, with a search for lower electronic states, in our DFT code (576 atoms): 339 s on 32 vCPUs (AMD EPYC).", "a search of a defect's sites and shapes, with the learned potential PET-MAD, 2 runs (576 atoms): 357 to 424 s each on 16 vCPUs (AMD EPYC).", "r²SCAN relaxation of the defect in the dipole's cell, with a search for lower electronic states, in our DFT code, 16 runs (577 atoms): 349 to 3,611 s each on 32 vCPUs (AMD EPYC, Intel Xeon).", "relaxations with a learned potential, and not DFT, 14 runs (577 atoms): 4 to 14 s each on one shared H100.", "HSE06 single point of the defect in the dipole's cell, with a search for lower electronic states, in our DFT code, 3 runs (577 atoms): 47 to 53 s each on one H100.", "HSE06 single point of the host alone in the dipole's cell, with a search for lower electronic states, in our DFT code (576 atoms): 44 s on one H200.", "r²SCAN relaxation of carriers that the clean core traps, in the dipole's cell, with a search for lower electronic states, in our DFT code, 2 runs (576 atoms): 328 to 339 s each on 32 vCPUs (AMD EPYC).", "dielectric-dependent r²SCAN hybrid single point of the defect in the dipole's cell, with a search for lower electronic states, in our DFT code (577 atoms): 61 s on one H100.", "dielectric-dependent r²SCAN hybrid single point of the host alone in the dipole's cell, with a search for lower electronic states, in our DFT code (576 atoms): 54 s on one H200.", "r²SCAN relaxation of the host alone in the perfect supercell, with a search for lower electronic states, in our DFT code (576 atoms): 321 s on 32 vCPUs (AMD EPYC).", "r²SCAN relaxation of the defect in the perfect supercell, with a search for lower electronic states, in our DFT code, 6 runs (577 atoms): 332 to 1,113 s each on 32 vCPUs (AMD EPYC, Intel Xeon).", "HSE06 single point of the defect in the perfect supercell, with a search for lower electronic states, in our DFT code, 3 runs (577 atoms): 46 to 49 s each on one H100.", "HSE06 single point of the host alone in the perfect supercell, with a search for lower electronic states, in our DFT code (576 atoms): 47 s on one H100.", "dielectric-dependent r²SCAN hybrid single point of the defect in the perfect supercell, with a search for lower electronic states, in our DFT code (577 atoms): 61 s on one H100.", "dielectric-dependent r²SCAN hybrid single point of the host alone in the perfect supercell, with a search for lower electronic states, in our DFT code (576 atoms): 56 s on one H200."]}